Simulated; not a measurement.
{"formula": "HfZrTiNi2Pd2As4", "space_group": "Pm", "property": "Seebeck coefficient against doping and temperature", "of": {"carriers": "holes"}, "method": {"name": "Boltzmann equation at a constant relaxation time, on HSE06's bands with spin–orbit coupling, as our own script fitted them to its levels and r²SCAN's", "program": "The DFT code and BoltzTraP2 26.3.1", "known_error": "In our tests on five undoped semimetals at 300 K, it had the wrong sign in two, and missed the measured coefficients by 8 to 79 μV/K, while it gave another, Fe₂VAl, a false gap of about 1 eV. In later tests with the DFT code on ScAs and WSi₂, whose bands overlap by over 1 eV, it had the right signs, and missed their small coefficients by up to 7 μV/K. Our only test on a doped crystal whose bands overlap by over 0.1 eV in r²SCAN was Cu₃SbSe₄, which is really a semiconductor, and there it missed measured coefficients by up to 370 μV/K."}, "notes": ["BoltzTraP2 interpolated the bands from 673 k-points that symmetry leaves distinct, and misses further points near the edges by about 2 meV.", "Each mass is that of one parabolic band with as many holes and the same conductivity or Seebeck coefficient. Those are of the holes alone, and count the undoped crystal's own among them.", "The values without an axis are for grains of all orientations side by side. In so low a symmetry the axes are the conductivity's principal ones, which are found anew at each doping and temperature.", "While one sign of carrier conducts, the coefficient depends on how the relaxation time changes with energy, and not on its length. The second set of values has scattering in proportion to the density of states, which in doped crystals missed measurements by more, nearly always falling short, and sometimes had the wrong sign. Among undoped semimetals it had the measured sign in CoSi, NbP, NbAs, TaAs and ScAs, but on r²SCAN's bands not in Fe₂VAl.", "Doping only moves the Fermi level in the static crystal's bands, which is crude at 10²¹ per cm³. Phonon drag and polarons are left out, and whether the crystal can be so doped or so heated isn't calculated."], "caution": "Some of these results are doubtful; see the notes after them.", "values": {"net_doping_per_cm3": [1e+18, 1e+19, 1e+20, 1e+21], "seebeck_coefficient_microvolt_per_K": {"300 K": [0, 1, 9, 32], "600 K": [-3, -2, 9, 45], "900 K": [-7, -6, 2, 44]}, "seebeck_coefficient_with_scattering_by_density_of_states_microvolt_per_K": {"300 K": [5, 4, 2, 5], "600 K": [-2, -2, -2, 10], "900 K": [2, 2, 2, 11]}, "seebeck_coefficient_by_axis_microvolt_per_K": {"best conducting": {"300 K": [8, 9, 15, 41], "600 K": [21, 22, 32, 58], "900 K": [29, 30, 37, 61]}, "second": {"300 K": [-10, -9, 0, 24], "600 K": [-36, -35, -24, 35], "900 K": [-54, -54, -46, 30]}, "third": {"300 K": [-6, -5, 5, 0], "600 K": [-16, -15, -3, 0], "900 K": [-32, -31, -23, -11]}}, "conductivity_over_relaxation_time_1e18_per_ohm_m_s": {"300 K": [16, 16, 17, 31], "600 K": [19, 19, 19, 30], "900 K": [23, 23, 23, 30]}, "conductivity_over_relaxation_time_by_axis_1e18_per_ohm_m_s": {"best conducting": {"300 K": [26, 26, 27, 58], "600 K": [30, 30, 31, 56], "900 K": [35, 36, 36, 56]}, "second": {"300 K": [15, 15, 15, 22], "600 K": [18, 18, 17, 21], "900 K": [21, 21, 20, 21]}, "third": {"300 K": [8.1, 8.1, 8.1, 12], "600 K": [9.8, 9.8, 9.7, 11], "900 K": [12, 12, 12, 12]}}, "undoped_seebeck_coefficient_microvolt_per_K": {"300 K": 0, "600 K": -4, "900 K": -7}, "undoped_seebeck_coefficient_with_scattering_by_density_of_states_microvolt_per_K": {"300 K": 5, "600 K": -2, "900 K": 2}, "undoped_seebeck_coefficient_by_axis_microvolt_per_K": {"best conducting": {"300 K": 8, "600 K": 20, "900 K": 29}, "second": {"300 K": -10, "600 K": -36, "900 K": -55}, "third": {"300 K": -6, "600 K": -16, "900 K": -32}}, "undoped_conductivity_over_relaxation_time_1e18_per_ohm_m_s": {"300 K": 16, "600 K": 19, "900 K": 23}, "undoped_conductivity_over_relaxation_time_by_axis_1e18_per_ohm_m_s": {"best conducting": {"300 K": 26, "600 K": 30, "900 K": 35}, "second": {"300 K": 15, "600 K": 18, "900 K": 21}, "third": {"300 K": 8.1, "600 K": 9.8, "900 K": 12}}, "undoped_carriers_of_each_sign_per_cm3": {"300 K": 1.5e+20, "600 K": 2.1e+20, "900 K": 3.3e+20}, "fermi_level_below_the_valence_band_top_eV": {"300 K": [0.13, 0.14, 0.16, 0.32], "600 K": [0.13, 0.14, 0.15, 0.31], "900 K": [0.14, 0.14, 0.16, 0.3]}, "conductivity_mass_in_electron_masses": {"300 K": [0.52, 0.52, 0.56, 0.93], "600 K": [0.64, 0.64, 0.67, 1.0], "900 K": [0.81, 0.81, 0.83, 1.1]}, "seebeck_mass_in_electron_masses": {"300 K": [0.76, 0.76, 0.8, 1.1], "600 K": [0.87, 0.88, 0.9, 0.98], "900 K": [0.93, 0.93, 0.94, 0.91]}, "highest_power_factor_over_relaxation_time_1e10_W_per_m_K2_s": {"300 K": 3.2, "600 K": 6.0, "900 K": 5.8}, "doping_at_that_power_factor_per_cm3": {"300 K": 9e+20, "600 K": 9e+20, "900 K": 1e+21}, "seebeck_coefficient_at_that_power_factor_microvolt_per_K": {"300 K": 34, "600 K": 46, "900 K": 44}, "overlap_of_these_bands_eV": 0.28}, "structure": {"cell": {"a": 6.445, "b": 3.823, "c": 7.367, "beta": 90.64}, "sites": [["Hf", "1a", 0, 0, 0], ["Zr", "1b", 0.0741, 0.5, 0.612], ["Ti", "1b", 0.564, 0.5, 0.486], ["Ni", "1a", 0.9203, 0, 0.3598], ["Ni", "1b", 0.1615, 0.5, 0.2495], ["Pd", "1a", 0.3844, 0, 0.7423], ["Pd", "1b", 0.6837, 0.5, 0.8789], ["As", "1a", 0.2993, 0, 0.3977], ["As", "1a", 0.7797, 0, 0.6605], ["As", "1b", 0.2896, 0.5, 0.9504], ["As", "1b", 0.7788, 0.5, 0.2063]], "relaxed_in": "r²SCAN", "starting_structure": "a calculated one from the Open Quantum Materials Database"}, "ground_state": {"method": "r²SCAN", "program": "dft", "energy_above_hull_meV_per_atom": 7, "magnetic_order": "none"}, "notes_on_the_results": {"notes": ["The bands are r²SCAN's, corrected by a fit to HSE06's own levels at 54 k-points. Near the edges the fit misses a point that is left out of it by about 13 meV, on average.", "The bands have an overlap of 0.28 eV, against an overlap of 0.20 eV in r²SCAN with spin–orbit coupling. A narrow gap or an overlap can change much with the method, and these results with it. HSE06 was made self-consistent on a thin k-mesh, which can widen a narrow gap by about 0.05 eV.", "Within 0.3 eV of their top, the valence bands have maxima at a point near k = (0.42, 0, 0.08) (2 valleys). Here k is in the reciprocal axes of the conventional cell. Valleys with a barrier of under 15 meV between them count as one.", "If the real crystal has a gap, even HSE06 may leave it too narrow or closed, since the structure was relaxed without one, which can move the bonds that set it.", "The undoped crystal's own electrons and holes change the coefficient by 10 μV/K or more up to 10²⁰ per cm³ at 300 K, up to 10²¹ at 600 K and up to 10²¹ at 900 K, and the second set's often at heavier doping and lower temperature too. Those values, of which some even have their sign reversed, hang on the overlap, and on giving electrons and holes the same relaxation time.", "The undoped values hang on the overlap, and the coefficient above all on the assumption that electrons and holes have the same relaxation time. At 900 K the two sets disagree even in its sign, so the bands alone don't settle it.", "The highest power factor is sought among the dopings of 10¹⁷ to 10²¹ per cm³ that give the coefficient the carriers' own sign, and leave the Fermi level within 0.5 eV of the overlap. At 900 K it is still rising at one of those limits. At 300, 600 and 900 K its coefficient is under 100 μV/K in size, so the carriers' own conduction of heat would leave a poor thermoelectric."]}, "run_times": {"this_property": ["r²SCAN+SOC single point with band energies, 15 runs (11 atoms, 288 k-points): from 87 s (bands at 4 k-points) to 4.2 min (bands at 64 k-points) on 16 vCPUs (Intel Xeon), summing to 36 min.", "Gaussian-process model of a hybrid's correction to the bands, 4 runs: 3 to 5 s each on 4 vCPUs, summing to 18 s.", "HSE06+SOC single point with band energies, 6 runs (11 atoms, 30 k-points, light settings): from 91 s to 5.0 min (both of those: bands at 6 k-points) on 32 vCPUs, summing to 18 min.", "BoltzTraP2, band interpolation and Boltzmann transport (11 atoms, 18 bands, 673 irreducible k-points): 32 s on 4 vCPUs (Intel Xeon).", "BoltzTraP2, band interpolation and search for valleys (11 atoms, 18 bands, 673 irreducible k-points): 22 s on 4 vCPUs (Intel Xeon).", "Together these used 20 vCPU-hours."]}}